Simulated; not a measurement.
{"material": "amorphous Zn₅₇Zr₂₇W₁₀Ga₆ oxide", "family": "amorphous oxide semiconductors", "design": {"base": "Zn", "second": "Ga", "second_percent": 6, "third": "W", "third_percent": 10, "fourth": "Zr", "fourth_percent": 27}, "nominal_atomic_percent": {"Ga": 2.4, "O": 60.0, "W": 4.0, "Zn": 22.8, "Zr": 10.8}, "method": "One cell of this glass, which learned potentials quenched from the melt and DFT then relaxed. One cell's values scatter about the glass's. Springs kept the hot anions from pairing. So fast a quench leaves more disorder than a real glass has, and the composition may really crystallise or unmix. VASP then calculated the cells in r²SCAN+rVV10 at one k-point, without spin. A cell counts as relaxed if no force is over 0.15 eV/Å. A learned potential proposes how the ions follow a strain or a field, and directions in which it slides are pinned. That can leave one cell's modulus a fifth too high. The moduli are Voigt's averages, an upper bound. Neighbours are counted within 1.32 times the cation's usual distance to its three nearest anions, and their means are over the cations. The mean bond length averages each kind of bond's median. The formation energy is from the elements' crystals and molecules, whose runs had their own cutoff and k-meshes, with no correction. The electrons' responses are plain r²SCAN's. The spectrum is of independent electrons on a finer mesh, with the empty bands raised by HSE06's shift. Tauc's line is fitted where α is 30,000 to 200,000 per cm, and no gap is given where it ends well below the cells' lowest transitions. The index is at 633 nm, from ε∞ in a finite field, with that spectrum's dispersion.", "check_against_measurements": {"summary": "Against measurements on dense films and bulk glasses of oxides and oxynitrides, this method's mean error, and its root-mean-square error in a change, were: density 1% low and 5% (45 cases); Young's modulus 18% low and 21% (29 cases); index 1% high and 3% (34 cases); dielectric constant κ 3% low and 37% (76 cases); Tauc gap 13% low and 23% (31 cases, and 1 with no value). Over amorphous materials of all sorts, they were 1% high and 2% for 50 bond lengths, and 1% high and 13% for 53 coordination numbers. No formation energy or thermal conductivity was compared.", "properties": {"density": {"bar": "met", "least_change_taken_as_resolved": "12%"}, "Young's modulus": {"bar": "missed, with an error in a change of 21% (23% among films), against a bar of 11% and 64% for predicting no change", "least_change_taken_as_resolved": "26%"}, "refractive index": {"bar": "missed, with an error in a change of 4.1% among films, against a bar of 3.5% and 19% for predicting no change", "least_change_taken_as_resolved": "7%"}, "dielectric constant κ": {"bar": "missed, with an error in a change of 37% (45% among films), against a bar of 15% and 90% for predicting no change", "least_change_taken_as_resolved": "57%"}, "mean bond length": {"bar": "missed, with an error in a change of 2.7% among films, against a bar of 2% and 22% for predicting no change", "least_change_taken_as_resolved": "4%"}, "mean coordination number": {"bar": "missed, with an error in a change of 13% (15% among films), against a bar of 10% and 69% for predicting no change", "least_change_taken_as_resolved": "17%"}}}, "atoms_in_the_cell": {"Ga": 2, "O": 60, "W": 4, "Zn": 23, "Zr": 11}, "density_g_per_cm3": 5.622, "youngs_modulus_gpa": 96.002, "mean_coordination": 4.925, "mean_bond_length_angstrom": 2.02, "formation_energy_ev_per_atom": -2.365, "bulk_modulus_gpa": 84.11, "shear_modulus_gpa": 36.649, "failures": [], "structure_from_the_learned_potential": {"cubic_cell_side_angstrom": 10.895, "positions_angstrom": {"Ga": [[9.277, 4.453, 9.406], [3.88, 6.355, 1.46]], "O": [[3.159, 1.679, 2.211], [2.045, 10.359, 1.008], [7.152, 2.71, 7.281], [8.358, 5.538, 8.202], [7.564, 4.083, 10.143], [9.352, 0.617, 6.989], [7.061, 5.258, 5.919], [2.782, 7.046, 0.065], [5.073, 5.517, 0.174], [1.771, 2.183, 8.16], [1.067, 8.918, 5.604], [5.246, 8.346, 9.643], [4.082, 0.824, 10.397], [7.067, 7.847, 6.82], [0.39, 8.093, 10.387], [2.504, 3.333, 0.162], [5.589, 2.594, 1.048], [6.469, 9.144, 3.945], [3.887, 10.354, 3.002], [9.276, 10.046, 1.391], [3.707, 9.181, 5.555], [10.528, 5.628, 6.527], [3.409, 10.335, 8.043], [3.961, 1.803, 6.6], [3.262, 4.919, 2.428], [1.936, 5.217, 8.696], [5.723, 3.536, 4.579], [9.634, 10.621, 9.508], [0.086, 4.291, 2.54], [4.551, 6.68, 4.762], [0.054, 7.35, 2.144], [2.872, 4.443, 6.28], [2.951, 7.719, 2.567], [1.098, 9.572, 3.136], [8.357, 2.743, 4.712], [0.872, 10.434, 7.447], [2.457, 7.705, 7.615], [5.468, 7.38, 1.991], [9.576, 8.035, 4.992], [0.735, 1.412, 2.472], [8.536, 1.597, 0.602], [0.459, 1.573, 10.5], [4.829, 3.311, 8.93], [6.604, 0.939, 3.004], [5.144, 5.846, 8.031], [1.397, 6.112, 4.702], [9.601, 8.327, 7.547], [9.853, 2.925, 8.511], [6.73, 10.664, 8.968], [8.943, 10.599, 4.482], [1.953, 3.442, 4.183], [8.462, 6.521, 1.3], [7.939, 8.537, 10.275], [6.148, 10.281, 0.794], [6.526, 0.442, 5.812], [2.05, 0.702, 4.783], [0.102, 2.94, 5.874], [10.67, 4.957, 10.471], [7.292, 4.348, 2.502], [8.998, 5.357, 4.423]], "W": [[2.464, 9.313, 6.855], [7.196, 10.734, 4.262], [7.405, 4.179, 4.321], [2.057, 0.192, 3.057]], "Zn": [[10.1, 5.58, 1.453], [4.221, 6.756, 9.558], [7.508, 0.737, 7.603], [5.603, 6.731, 6.32], [1.51, 5.99, 6.859], [3.74, 1.614, 8.525], [1.109, 6.431, 9.868], [10.271, 0.909, 1.192], [4.43, 3.663, 10.851], [5.638, 2.278, 6.012], [9.219, 2.625, 6.592], [9.764, 8.632, 9.428], [4.833, 10.196, 9.446], [2.251, 1.128, 10.891], [0.435, 7.695, 4.064], [6.735, 5.825, 1.197], [6.205, 8.34, 0.469], [3.625, 4.528, 8.013], [1.185, 3.584, 9.599], [9.196, 8.21, 1.556], [3.221, 5.275, 4.418], [7.435, 3.057, 0.932], [6.943, 8.521, 8.555]], "Zr": [[1.894, 3.416, 2.147], [2.16, 2.504, 6.014], [10.127, 9.646, 6.175], [8.791, 6.651, 6.314], [8.011, 10.686, 10.765], [4.477, 8.364, 3.694], [1.516, 8.435, 1.179], [6.622, 4.376, 8.329], [10.814, 1.074, 8.586], [0.051, 4.586, 4.659], [4.939, 0.832, 1.523]]}}, "structure_relaxed_by_dft": {"cubic_cell_side_angstrom": 10.864, "positions_angstrom": {"Ga": [[9.248, 4.474, 9.382], [3.88, 6.333, 1.458]], "O": [[3.131, 1.675, 2.213], [2.066, 10.34, 1.023], [7.136, 2.708, 7.255], [8.324, 5.567, 8.188], [7.531, 4.105, 10.125], [9.317, 0.616, 6.985], [7.028, 5.233, 5.918], [2.771, 7.026, 0.066], [5.053, 5.5, 0.152], [1.766, 2.193, 8.144], [1.091, 8.863, 5.608], [5.24, 8.306, 9.622], [4.081, 0.828, 10.385], [7.049, 7.85, 6.779], [0.415, 8.107, 10.339], [2.49, 3.327, 0.158], [5.556, 2.6, 1.063], [6.486, 9.11, 3.906], [3.874, 10.336, 3.03], [9.214, 10.024, 1.407], [3.739, 9.166, 5.562], [10.505, 5.608, 6.52], [3.39, 10.326, 8.06], [3.948, 1.776, 6.565], [3.257, 4.897, 2.43], [1.957, 5.215, 8.672], [5.681, 3.527, 4.545], [9.603, 10.599, 9.494], [0.063, 4.265, 2.538], [4.541, 6.661, 4.737], [0.057, 7.319, 2.125], [2.856, 4.417, 6.246], [2.953, 7.71, 2.558], [1.075, 9.531, 3.131], [8.327, 2.723, 4.688], [0.881, 10.435, 7.403], [2.491, 7.682, 7.623], [5.466, 7.347, 1.992], [9.557, 8.018, 4.962], [0.714, 1.403, 2.487], [8.514, 1.596, 0.586], [0.454, 1.567, 10.476], [4.831, 3.28, 8.892], [6.61, 0.957, 2.975], [5.116, 5.831, 7.999], [1.398, 6.084, 4.683], [9.576, 8.311, 7.519], [9.819, 2.935, 8.495], [6.691, 10.64, 8.953], [8.959, 10.582, 4.463], [1.925, 3.406, 4.17], [8.435, 6.5, 1.269], [7.921, 8.515, 10.249], [6.113, 10.238, 0.805], [6.511, 0.426, 5.782], [2.026, 0.673, 4.799], [0.085, 2.918, 5.87], [10.66, 4.959, 10.44], [7.271, 4.34, 2.488], [8.96, 5.342, 4.419]], "W": [[2.475, 9.293, 6.845], [7.207, 10.71, 4.229], [7.373, 4.167, 4.307], [2.04, 0.186, 3.059]], "Zn": [[10.069, 5.562, 1.451], [4.165, 6.747, 9.497], [7.467, 0.73, 7.577], [5.582, 6.726, 6.299], [1.524, 5.984, 6.831], [3.734, 1.575, 8.493], [1.113, 6.425, 9.837], [10.238, 0.897, 1.194], [4.411, 3.648, 10.804], [5.622, 2.267, 5.982], [9.169, 2.624, 6.577], [9.736, 8.611, 9.403], [4.799, 10.142, 9.47], [2.247, 1.129, 10.853], [0.453, 7.674, 4.047], [6.721, 5.78, 1.152], [6.214, 8.294, 0.479], [3.62, 4.482, 7.973], [1.173, 3.587, 9.564], [9.167, 8.184, 1.571], [3.231, 5.24, 4.411], [7.406, 3.044, 0.933], [6.922, 8.497, 8.523]], "Zr": [[1.879, 3.411, 2.135], [2.142, 2.467, 5.998], [10.108, 9.63, 6.145], [8.764, 6.636, 6.287], [7.965, 10.662, 10.727], [4.487, 8.353, 3.688], [1.517, 8.414, 1.174], [6.599, 4.382, 8.297], [10.778, 1.082, 8.562], [0.051, 4.559, 4.652], [4.922, 0.835, 1.541]]}}, "run_times": ["melt and quench on the learned potential PET-MAD-S 1.6 (with VASP's single points, to correct its pressure), 6 runs (100 atoms): 2,185 to 4,380 s each on 16 vCPUs (AMD EPYC, Intel Xeon).", "r²SCAN+rVV10 relaxation in VASP, 6 runs (100 atoms): 610 to 4,135 s each on 16 vCPUs (AMD EPYC, Intel Xeon).", "r²SCAN response to a field in VASP, 4 runs (100 atoms): 3,077 to 3,407 s each on 16 vCPUs (AMD EPYC).", "r²SCAN+rVV10 force constants in VASP, 4 runs (100 atoms): 1,329 to 1,534 s each on 16 vCPUs (AMD EPYC).", "r²SCAN+rVV10 elastic constants in VASP, 6 runs (100 atoms): 1,579 to 2,533 s each on 16 vCPUs (AMD EPYC, Intel Xeon).", "HSE06 levels in VASP, 4 runs (100 atoms): 243 to 505 s each on 16 vCPUs (AMD EPYC, Intel Xeon).", "r²SCAN optical spectrum in VASP, 4 runs (100 atoms): 1,428 to 1,781 s each on 16 vCPUs (AMD EPYC)."]}